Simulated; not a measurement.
{"formula": "Sr2LaPtO6", "space_group": "P2_1/c", "property": "lattice thermal conductivity", "of": {"temperature_K": 300}, "method": {"name": "the phonons' Boltzmann equation with three-phonon, four-phonon and isotope scattering but none by electrons or spins, and wave-like tunnelling between branches, on forces from r²SCAN", "program": "The DFT code, phono3py 4.13 and FourPhonon 1.3, with our own scripts for the force constants", "known_error": "In our test on six metals, against the lattice's part in published calculations that have the electrons' scattering, three came within 15% and three were about 2 to 4 times too high, and four carbides and nitrides that we checked for their high values were 4 to 9 times too high."}, "notes": ["The crystal is taken as perfectly ordered, and any mixing of its elements on one kind of site, as in a solid solution, would usually lower the conductivity, and greatly if their masses differ widely.", "The conductivity is a mean over directions, for the perfect lattice as it is at 0 K, whether or not that survives to this temperature.", "The force constants were fitted to the forces in 66 randomly displaced supercells, without the long-range forces of Born charges, which need a gap.", "The forces are those of the ferromagnetic state that was calculated, at 0 K. Heat that the spins carry is left out, and so is their scattering of phonons. That scattering would lower the lattice's part, above all where the spins are disordered.", "In r²SCAN the crystal has no gap, or one of under 0.1 eV. Heat that electrons carry, which is most of a good metal's, is left out, and so is their scattering of phonons. In our test, InAs, InSb and black phosphorus, whose calculated gaps are under 0.1 eV, came within 13% of their measured conductivities. Cu, TiC and θ-TaN came within 15% of the lattice's part in published calculations that have that scattering, but W was 4 times as high. Al was about 2 to 3.5 times as high as published even without it. TiN, HfN, TaC and NbC, which were checked for their high values, were 4 to 9 times as high as published lattice parts.", "The strongest bonds set the cubic forces' share, which says little of a loosely held atom.", "The carriers' medians are weighted by the heat that each mode carries, and that of the free path needn't be the product of the other two. These medians follow whichever modes still carry the heat, so more scattering can raise them.", "Branches are counted from the lowest at each wavevector.", "The phonons' mesh has 315 wavevectors, and a listed mode's share of the heat is that of all its equivalent wavevectors together. The modes nearest Γ also stand for the longer waves that the mesh misses, so their shares, and those of the lowest frequencies, depend on the mesh.", "Tunnelling between branches is in the conductivity, and is left out of the shares of the heat and of the medians.", "The heat capacity and the diffusivity too are the vibrations' alone.", "The supercells' electrons are smeared by 0.2 eV, which weakens any anomaly that comes from the Fermi surface.", "Wavevectors q are in the reciprocal axes of the conventional cell.", "The values leave out spin–orbit coupling.", "The remaining notes are on the crystal's structure and ground state.", "Without a U, r²SCAN can turn an insulating oxide or halide with moments into a metal.", "The magnetic orders were compared without spin–orbit coupling, which is strong on Pt, and can change which is lowest.", "r²SCAN can give a metal moments that are too large, or that the real one lacks, and can choose the wrong order."], "values": {"conductivity_W_per_m_K": 2.3, "conductivity_by_axis_W_per_m_K": {"a": 2.2, "b": 2.2, "c": 2.4}, "principal_conductivities_W_per_m_K": [2.2, 2.2, 2.6], "isotopically_pure_conductivity_W_per_m_K": 2.3, "conductivity_in_100_nm_grains_W_per_m_K": 1.8, "conductivity_by_axis_within_one_100_nm_grain_W_per_m_K": {"a": 1.8, "b": 1.7, "c": 1.9}, "frequency_below_which_heat_is_carried_in_100_nm_grains_cm-1": {"50%": 58, "90%": 150}, "percent_of_heat_by_the_lowest_three_branches_in_100_nm_grains": 57, "lattice_thermal_diffusivity_mm2_per_s": 0.99, "isochoric_heat_capacity_MJ_per_m3_K": 2.35, "heat_carriers": {"median_free_path_nm": 20, "median_speed_km_per_s": 2.5, "median_lifetime_ps": 7.0, "percent_of_heat_capacity_that_carries_half_the_heat": 0.57}, "frequency_below_which_heat_is_carried_cm-1": {"50%": 48, "90%": 134}, "percent_of_heat_by_frequency_cm-1": {"0 to 25": 13, "25 to 50": 39, "50 to 75": 19, "75 to 100": 11, "100 to 125": 5, "125 to 150": 5, "150 to 175": 2, "175 to 200": 1, "200 to 225": 0, "225 to 250": 0, "over 250": 5}, "percent_of_heat_by_branch": {"1": 19, "2": 23, "3": 24, "4": 5, "5": 5, "6": 3, "7 to 60": 21}, "modes_that_carry_the_most_heat": [{"branch": 3, "at": "q = (0, 0, 1/5)", "equivalent_wavevectors": 2, "frequency_cm-1": 46, "speed_km_per_s": 5.4, "lifetime_ps": 16, "percent_of_heat": 3.8}, {"branch": 3, "at": "q = (1/9, 1/7, −1/5)", "equivalent_wavevectors": 4, "frequency_cm-1": 56, "speed_km_per_s": 4.7, "lifetime_ps": 12, "percent_of_heat": 3.8}, {"branch": 3, "at": "q = (1/9, 0, −1/5)", "equivalent_wavevectors": 2, "frequency_cm-1": 38, "speed_km_per_s": 5.0, "lifetime_ps": 18, "percent_of_heat": 3.5}, {"branch": 3, "at": "q = (0, 1/7, 0)", "equivalent_wavevectors": 2, "frequency_cm-1": 42, "speed_km_per_s": 5.1, "lifetime_ps": 14, "percent_of_heat": 3.3}, {"branch": 2, "at": "q = (0, 1/7, 0)", "equivalent_wavevectors": 2, "frequency_cm-1": 26, "speed_km_per_s": 3.0, "lifetime_ps": 32, "percent_of_heat": 2.8}, {"branch": 3, "at": "q = (1/9, 0, 0)", "equivalent_wavevectors": 2, "frequency_cm-1": 36, "speed_km_per_s": 4.6, "lifetime_ps": 14, "percent_of_heat": 2.4}, {"branch": 1, "at": "q = (1/9, 0, 0)", "equivalent_wavevectors": 2, "frequency_cm-1": 22, "speed_km_per_s": 3.0, "lifetime_ps": 33, "percent_of_heat": 2.4}, {"branch": 2, "at": "q = (1/9, 0, 0)", "equivalent_wavevectors": 2, "frequency_cm-1": 23, "speed_km_per_s": 3.0, "lifetime_ps": 31, "percent_of_heat": 2.2}], "heat_capacity_weighted_anharmonic_linewidth_percent_of_frequency": 3.6, "cubic_forces_at_classical_thermal_displacements_percent_of_harmonic": 15, "four_phonon_percent_of_heat_carrying_phonons_scattering": 8, "tunnelling_percent_of_conductivity": 16}, "structure": {"cell": {"a": 5.9, "b": 6.006, "c": 10.135, "beta": 124.49}, "sites": [["Sr", "4e", 0.2683, 0.0459, 0.7514], ["La", "2a", 0, 0, 0], ["Pt", "2d", 0.5, 0, 0.5], ["O", "4e", 0.1827, 0.0294, 0.2752], ["O", "4e", 0.2816, 0.6951, 0.0496], ["O", "4e", 0.3689, 0.2333, 0.0537]], "relaxed_in": "r²SCAN", "starting_structure": "a calculated one from the Alexandria database"}, "ground_state": {"method": "r²SCAN", "program": "dft", "energy_above_hull_meV_per_atom": 41, "magnetic_order": "ferromagnetic"}, "notes_on_the_results": {"notes": ["The direction of the lowest principal value lies along b.", "The conductivity would be 8% higher without four-phonon scattering, and unchanged in the relaxation-time approximation.", "Our own correction for the longest sound waves, which phono3py's mesh samples poorly, gives 15% of the conductivity.", "The grains' walls are taken to scatter every phonon. The conductivity in grains includes 0.38 W/(m K) of tunnelling, which was calculated again with the walls' scattering added to the modes' widths. The values by axis within one grain include tunnelling.", "Tunnelling isn't calculated again for the mean values without four-phonon scattering and with one isotope of each element, but is held at 0.38 W/(m K).", "By the fitted force constants, the lowest optical mode at Γ is 65 cm⁻¹, with 30% of its kinetic energy on Sr, 30% on La, 27% on Pt and 14% on O; and the lowest mode of the waves that double the cell, at q = (1/2, 0, 0), is 22 cm⁻¹, with 47% of its kinetic energy on Sr, 31% on La and 22% on O. Under 40 cm⁻¹ the fit can be off by tens of cm⁻¹, and can hide a weak instability. A mode can be low because its atoms are heavy, so these shares needn't show which atom is held most loosely. But a separate calculation by frozen waves gave 33 cm⁻¹ for the lowest mode of the waves that double the cell. So at least one of the two calculations is off there, and the conductivity may be too.", "A separate calculation of its harmonic spectrum, by frozen waves, found no imaginary mode at its own wavevectors.", "The remaining notes are on the crystal's structure and ground state.", "Spin–orbit coupling takes the ground state's density of states at the Fermi level from 0.36 to 0.50 per eV per atom.", "Spin–orbit coupling takes the ground state's largest spin moment from 0.35 to 0.21 μB."]}, "run_times": {"this_property": ["Drawing of randomly displaced supercells: 3 s on 4 vCPUs (AMD EPYC).", "r²SCAN single point, 74 runs (spin-polarised): from 42 s (60 atoms, 18 k-points) to 5.0 min (100 atoms, 16 k-points) on 16 vCPUs, summing to 2.2 h.", "phono3py and FourPhonon, phonon Boltzmann transport with three-phonon scattering and randomly sampled four-phonon processes, after a fit of force constants to given forces (20 atoms, 315 three-phonon q-points): 5.5 min on 16 vCPUs (AMD EPYC).", "Together these used 37 vCPU-hours."]}}